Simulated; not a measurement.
{"series": "H beside O on the C site of 4H-SiC in a stack of SiO₂ on the polar faces of 4H-SiC, by its depth at interface 1, the Si face, (0001), of 4H-SiC under SiO₂", "what_changes": "its depth, and with it the local bonds and strain, which differ from site to site", "about": "These values are gathered from the members' own records, and the series may have further members that aren't given here. A pair of members is compared in the methods that have both. The methods disagree on it if two put it in opposite orders, each by more than any stated margin, and it's otherwise too close to tell if one is within that margin. Signs are counted likewise. A percentage is null where the mean size is within the margin. Agreement between methods doesn't show that they're right.", "quantities": [{"quantity": "the binding energy against the free atoms or radicals, in eV, with the Fermi level at mid-gap in 4H-SiC", "methods_and_checks": ["Plane-wave PAW DFT, with waves that fade out about a cutoff of 510 eV and end at 561, the one k-point (¼, ¼, ¼) and 0.01 eV of Gaussian smearing. The meta-GGA r²SCAN and the screened hybrid HSE06 each relaxed all the atoms, at a fixed lattice. The learned potential PET-MAD proposed the forms. Each defect is in its lowest held charge, and a group such as OH is whole unless a note says otherwise. A layer's band edges are calculated apart, in the same functional on a k-mesh, and lined up by the potential at its inner atoms. They are the bulk material's, and lack a thin layer's confinement, though a monolayer's are those of the lone sheet. A crystal's have r²SCAN's shift from spin–orbit coupling, which nothing else has, and a glass's lie in the tails of its bands. Against 10 measured activation energies of H₂'s reaction with dangling bonds and of the H's loss, with zero-point terms, HSE06 was 0.35 eV off on average (16% of their size). That missed our marks, but beat predicting no change between like cases. The others' mean misses were: HISS 0.36 eV (17%), r²SCAN 0.39 eV (18%). At the Si and Ge of a channel, its barriers counted from H₂ in the gas were on average 0.33 eV too low (21%), and its energies to free an H atom 0.48 eV too high (18%). Some of the measured barriers count from H₂ dissolved in the oxide, which could move that first error by 0.1 eV (6%) either way. Those are all in Si, SiGe, SiC or SiO₂, and no other material's, passivant's or step's energy was checked. r²SCAN's anharmonic X–H stretches were on average 2.6% from 12 measured ones, some of them on free surfaces. That failed our check, as it did no better between like cases than predicting no change. Against 10 measured levels of dangling bonds at Si and SiC under SiO₂, HSE06 was 0.58 eV off on average (28% of the gap). That failed our check, as it did no better between like cases than predicting no change. On Si its +1/0 levels were on average 0.31 eV too low (28%), and its 0/−1 levels 0.13 eV too high (12%). On SiC those of a C adatom over a second-layer C, which may not be the measured centre, were 2.01 eV too high (62%). On the hollow site, which was tried afterwards, its +1/0 level was 0.43 eV too low (13%), and its 0/−1 level 0.92 eV too high (28%). Against 46 measured levels of main-group defects in bulk crystals, placed in the middle of such stacks' channels, HSE06 gave a value for 43, and was 0.13 eV off on average (7% of the gap). That missed our marks, but beat predicting no change between like cases. Against 24 measured levels of transition metals placed likewise, HSE06 was 0.18 eV off on average (13% of the gap). That passed our check. Against 9 measured levels in insulators, which are less surely assigned, HSE06 gave a value for 7, and was 0.54 eV off on average (8% of the insulator's calculated gap), mostly too low. That missed our marks, but beat predicting no change between like cases. Against 36 measured valence offsets at insulators, HSE06 was 0.73 eV off on average (36% of their size), mostly too low. That missed our marks, but beat predicting no change between like cases. HSE06's isotropic hyperfine couplings were a median of 22% from 9 measured ones. That missed our marks, but beat predicting no change between like cases. For SiO₂ on the polar faces of 4H-SiC, the HSE06 barrier for holes from 4H-SiC into amorphous SiO₂, at its (0001) face, is 0.64 eV (23%) under the median of 4 laboratories' measurements, which span 1.1 eV. For SiO₂ on the polar faces of 4H-SiC, the HSE06 barrier for electrons from the valence edge of 4H-SiC into amorphous SiO₂, at its (0001) face, is 0.72 eV (12%) under one laboratory's measurement."], "members": [{"member": "at a depth of 0.5 Å (C162, which was bonded to four Si)", "note": "At mid-gap HSE06 has the charge +1 when bare, and +1 with the passivant. ", "HSE06": 3.33, "HISS": 3.42, "r²SCAN": 3.35}, {"member": "at a depth of 4.2 Å (C125, which was bonded to four Si)", "note": "At mid-gap HSE06 has the charge +2 when bare, and +1 with the passivant.", "HSE06": 2.16, "HISS": 2.23, "r²SCAN": 2.31}, {"member": "at a depth of 6.8 Å (C102, which was bonded to four Si)", "note": "At mid-gap HSE06 has the charge +2 when bare, and +1 with the passivant. In HSE06's charge +3, +1, 0 and −1 the passivant isn't bonded to O283, as it is in the rest. A level between the two sorts moves the passivant, which may have a barrier. With the passivant: In charge +3 the atoms ended in different forms in HSE06 and r²SCAN, so part of their difference is one of structure.", "HSE06": 1.77, "HISS": 1.75, "r²SCAN": 1.98}], "agreement": {"margin": 0.05, "all methods": {"on_each_member's_sign": {"agree": 3, "disagree": 0}, "on_each_pair's_order": {"agree": 3, "disagree": 0}}, "HISS against HSE06": {"on_each_member's_sign": {"agree": 3, "disagree": 0}, "on_each_pair's_order": {"agree": 3, "disagree": 0}, "mean_difference": 0.0467, "mean_absolute_difference_as_percent_of_the_mean_size": 2.5, "mean_absolute_difference_in_changes_between_members_as_percent_of_their_mean_size": 7.1}, "r²SCAN against HSE06": {"on_each_member's_sign": {"agree": 3, "disagree": 0}, "on_each_pair's_order": {"agree": 3, "disagree": 0}, "mean_difference": 0.127, "mean_absolute_difference_as_percent_of_the_mean_size": 5.2, "mean_absolute_difference_in_changes_between_members_as_percent_of_their_mean_size": 12.2}}}, {"quantity": "the energy that passivation takes up, in eV, with atoms exchanged with their elements and the Fermi level at mid-gap in 4H-SiC", "methods_and_checks": ["Plane-wave PAW DFT, with waves that fade out about a cutoff of 510 eV and end at 561, the one k-point (¼, ¼, ¼) and 0.01 eV of Gaussian smearing. The meta-GGA r²SCAN and the screened hybrid HSE06 each relaxed all the atoms, at a fixed lattice. The learned potential PET-MAD proposed the forms. Each defect is in its lowest held charge, and a group such as OH is whole unless a note says otherwise. A layer's band edges are calculated apart, in the same functional on a k-mesh, and lined up by the potential at its inner atoms. They are the bulk material's, and lack a thin layer's confinement, though a monolayer's are those of the lone sheet. A crystal's have r²SCAN's shift from spin–orbit coupling, which nothing else has, and a glass's lie in the tails of its bands. Against 10 measured activation energies of H₂'s reaction with dangling bonds and of the H's loss, with zero-point terms, HSE06 was 0.35 eV off on average (16% of their size). That missed our marks, but beat predicting no change between like cases. The others' mean misses were: HISS 0.36 eV (17%), r²SCAN 0.39 eV (18%). At the Si and Ge of a channel, its barriers counted from H₂ in the gas were on average 0.33 eV too low (21%), and its energies to free an H atom 0.48 eV too high (18%). Some of the measured barriers count from H₂ dissolved in the oxide, which could move that first error by 0.1 eV (6%) either way. Those are all in Si, SiGe, SiC or SiO₂, and no other material's, passivant's or step's energy was checked. r²SCAN's anharmonic X–H stretches were on average 2.6% from 12 measured ones, some of them on free surfaces. That failed our check, as it did no better between like cases than predicting no change. Against 10 measured levels of dangling bonds at Si and SiC under SiO₂, HSE06 was 0.58 eV off on average (28% of the gap). That failed our check, as it did no better between like cases than predicting no change. On Si its +1/0 levels were on average 0.31 eV too low (28%), and its 0/−1 levels 0.13 eV too high (12%). On SiC those of a C adatom over a second-layer C, which may not be the measured centre, were 2.01 eV too high (62%). On the hollow site, which was tried afterwards, its +1/0 level was 0.43 eV too low (13%), and its 0/−1 level 0.92 eV too high (28%). Against 46 measured levels of main-group defects in bulk crystals, placed in the middle of such stacks' channels, HSE06 gave a value for 43, and was 0.13 eV off on average (7% of the gap). That missed our marks, but beat predicting no change between like cases. Against 24 measured levels of transition metals placed likewise, HSE06 was 0.18 eV off on average (13% of the gap). That passed our check. Against 9 measured levels in insulators, which are less surely assigned, HSE06 gave a value for 7, and was 0.54 eV off on average (8% of the insulator's calculated gap), mostly too low. That missed our marks, but beat predicting no change between like cases. Against 36 measured valence offsets at insulators, HSE06 was 0.73 eV off on average (36% of their size), mostly too low. That missed our marks, but beat predicting no change between like cases. HSE06's isotropic hyperfine couplings were a median of 22% from 9 measured ones. That missed our marks, but beat predicting no change between like cases. For SiO₂ on the polar faces of 4H-SiC, the HSE06 barrier for holes from 4H-SiC into amorphous SiO₂, at its (0001) face, is 0.64 eV (23%) under the median of 4 laboratories' measurements, which span 1.1 eV. For SiO₂ on the polar faces of 4H-SiC, the HSE06 barrier for electrons from the valence edge of 4H-SiC into amorphous SiO₂, at its (0001) face, is 0.72 eV (12%) under one laboratory's measurement."], "members": [{"member": "at a depth of 0.5 Å (C162, which was bonded to four Si)", "note": "At mid-gap HSE06 has the charge +1 when bare, and +1 with the passivant. ", "HSE06": -1.06, "HISS": -1.16, "r²SCAN": -1.02}, {"member": "at a depth of 4.2 Å (C125, which was bonded to four Si)", "note": "At mid-gap HSE06 has the charge +2 when bare, and +1 with the passivant.", "HSE06": 0.1, "HISS": 0.03, "r²SCAN": 0.03}, {"member": "at a depth of 6.8 Å (C102, which was bonded to four Si)", "note": "At mid-gap HSE06 has the charge +2 when bare, and +1 with the passivant. In HSE06's charge +3, +1, 0 and −1 the passivant isn't bonded to O283, as it is in the rest. A level between the two sorts moves the passivant, which may have a barrier. With the passivant: In charge +3 the atoms ended in different forms in HSE06 and r²SCAN, so part of their difference is one of structure.", "HSE06": 0.5, "HISS": 0.51, "r²SCAN": 0.36}], "agreement": {"margin": 0.05, "all methods": {"on_each_member's_sign": {"agree": 2, "disagree": 0, "too_close_to_tell": 1}, "on_each_pair's_order": {"agree": 3, "disagree": 0}}, "HISS against HSE06": {"on_each_member's_sign": {"agree": 2, "disagree": 0, "too_close_to_tell": 1}, "on_each_pair's_order": {"agree": 3, "disagree": 0}, "mean_difference": -0.0533, "mean_absolute_difference_as_percent_of_the_mean_size": 10.8, "mean_absolute_difference_in_changes_between_members_as_percent_of_their_mean_size": 7.1}, "r²SCAN against HSE06": {"on_each_member's_sign": {"agree": 2, "disagree": 0, "too_close_to_tell": 1}, "on_each_pair's_order": {"agree": 3, "disagree": 0}, "mean_difference": -0.0567, "mean_absolute_difference_as_percent_of_the_mean_size": 15.1, "mean_absolute_difference_in_changes_between_members_as_percent_of_their_mean_size": 11.5}}}, {"quantity": "the level +3/+2 with the passivant, in eV over the valence edge of 4H-SiC", "methods_and_checks": ["Plane-wave PAW DFT, with waves that fade out about a cutoff of 510 eV and end at 561, the one k-point (¼, ¼, ¼) and 0.01 eV of Gaussian smearing. The meta-GGA r²SCAN and the screened hybrid HSE06 each relaxed all the atoms, at a fixed lattice. The learned potential PET-MAD proposed the forms. Each defect is in its lowest held charge, and a group such as OH is whole unless a note says otherwise. A layer's band edges are calculated apart, in the same functional on a k-mesh, and lined up by the potential at its inner atoms. They are the bulk material's, and lack a thin layer's confinement, though a monolayer's are those of the lone sheet. A crystal's have r²SCAN's shift from spin–orbit coupling, which nothing else has, and a glass's lie in the tails of its bands. Against 10 measured activation energies of H₂'s reaction with dangling bonds and of the H's loss, with zero-point terms, HSE06 was 0.35 eV off on average (16% of their size). That missed our marks, but beat predicting no change between like cases. The others' mean misses were: HISS 0.36 eV (17%), r²SCAN 0.39 eV (18%). At the Si and Ge of a channel, its barriers counted from H₂ in the gas were on average 0.33 eV too low (21%), and its energies to free an H atom 0.48 eV too high (18%). Some of the measured barriers count from H₂ dissolved in the oxide, which could move that first error by 0.1 eV (6%) either way. Those are all in Si, SiGe, SiC or SiO₂, and no other material's, passivant's or step's energy was checked. r²SCAN's anharmonic X–H stretches were on average 2.6% from 12 measured ones, some of them on free surfaces. That failed our check, as it did no better between like cases than predicting no change. Against 10 measured levels of dangling bonds at Si and SiC under SiO₂, HSE06 was 0.58 eV off on average (28% of the gap). That failed our check, as it did no better between like cases than predicting no change. On Si its +1/0 levels were on average 0.31 eV too low (28%), and its 0/−1 levels 0.13 eV too high (12%). On SiC those of a C adatom over a second-layer C, which may not be the measured centre, were 2.01 eV too high (62%). On the hollow site, which was tried afterwards, its +1/0 level was 0.43 eV too low (13%), and its 0/−1 level 0.92 eV too high (28%). Against 46 measured levels of main-group defects in bulk crystals, placed in the middle of such stacks' channels, HSE06 gave a value for 43, and was 0.13 eV off on average (7% of the gap). That missed our marks, but beat predicting no change between like cases. Against 24 measured levels of transition metals placed likewise, HSE06 was 0.18 eV off on average (13% of the gap). That passed our check. Against 9 measured levels in insulators, which are less surely assigned, HSE06 gave a value for 7, and was 0.54 eV off on average (8% of the insulator's calculated gap), mostly too low. That missed our marks, but beat predicting no change between like cases. Against 36 measured valence offsets at insulators, HSE06 was 0.73 eV off on average (36% of their size), mostly too low. That missed our marks, but beat predicting no change between like cases. HSE06's isotropic hyperfine couplings were a median of 22% from 9 measured ones. That missed our marks, but beat predicting no change between like cases. For SiO₂ on the polar faces of 4H-SiC, the HSE06 barrier for holes from 4H-SiC into amorphous SiO₂, at its (0001) face, is 0.64 eV (23%) under the median of 4 laboratories' measurements, which span 1.1 eV. For SiO₂ on the polar faces of 4H-SiC, the HSE06 barrier for electrons from the valence edge of 4H-SiC into amorphous SiO₂, at its (0001) face, is 0.72 eV (12%) under one laboratory's measurement."], "members": [{"member": "at a depth of 0.5 Å (C162, which was bonded to four Si)", "note": "In HSE06 these two charges are never the lowest together. ", "HSE06": 1.16, "HISS": 1.4, "TASK": 0.93, "r²SCAN": 0.74}, {"member": "at a depth of 4.2 Å (C125, which was bonded to four Si)", "note": "In HSE06 these two charges are never the lowest together.", "HSE06": 1.37, "HISS": 1.67, "TASK": 1.14, "r²SCAN": 0.95}, {"member": "at a depth of 6.8 Å (C102, which was bonded to four Si)", "note": "In HSE06 these two charges are never the lowest together. In HSE06's charge +3, +1, 0 and −1 the passivant isn't bonded to O283, as it is in the rest. A level between the two sorts moves the passivant, which may have a barrier. With the passivant: In charge +3 the atoms ended in different forms in HSE06 and r²SCAN, so part of their difference is one of structure.", "HSE06": 1.45, "HISS": 1.79, "TASK": 1.12, "r²SCAN": 0.96}], "agreement": {"margin": 0.05, "HISS against HSE06": {"on_each_member's_sign": {"agree": 3, "disagree": 0}, "on_each_pair's_order": {"agree": 3, "disagree": 0}, "mean_difference": 0.293, "mean_absolute_difference_as_percent_of_the_mean_size": 22.1, "mean_absolute_difference_in_changes_between_members_as_percent_of_their_mean_size": 34.5}, "TASK against HSE06": {"on_each_member's_sign": {"agree": 3, "disagree": 0}, "on_each_pair's_order": {"agree": 2, "disagree": 0, "too_close_to_tell": 1}, "mean_difference": -0.263, "mean_absolute_difference_as_percent_of_the_mean_size": 19.8, "mean_absolute_difference_in_changes_between_members_as_percent_of_their_mean_size": 34.5}, "r²SCAN against HSE06": {"on_each_member's_sign": {"agree": 3, "disagree": 0}, "on_each_pair's_order": {"agree": 2, "disagree": 0, "too_close_to_tell": 1}, "mean_difference": -0.443, "mean_absolute_difference_as_percent_of_the_mean_size": 33.4, "mean_absolute_difference_in_changes_between_members_as_percent_of_their_mean_size": 24.1}}}, {"quantity": "the level +3/+1 with the passivant, in eV over the valence edge of 4H-SiC", "methods_and_checks": ["Plane-wave PAW DFT, with waves that fade out about a cutoff of 510 eV and end at 561, the one k-point (¼, ¼, ¼) and 0.01 eV of Gaussian smearing. The meta-GGA r²SCAN and the screened hybrid HSE06 each relaxed all the atoms, at a fixed lattice. The learned potential PET-MAD proposed the forms. Each defect is in its lowest held charge, and a group such as OH is whole unless a note says otherwise. A layer's band edges are calculated apart, in the same functional on a k-mesh, and lined up by the potential at its inner atoms. They are the bulk material's, and lack a thin layer's confinement, though a monolayer's are those of the lone sheet. A crystal's have r²SCAN's shift from spin–orbit coupling, which nothing else has, and a glass's lie in the tails of its bands. Against 10 measured activation energies of H₂'s reaction with dangling bonds and of the H's loss, with zero-point terms, HSE06 was 0.35 eV off on average (16% of their size). That missed our marks, but beat predicting no change between like cases. The others' mean misses were: HISS 0.36 eV (17%), r²SCAN 0.39 eV (18%). At the Si and Ge of a channel, its barriers counted from H₂ in the gas were on average 0.33 eV too low (21%), and its energies to free an H atom 0.48 eV too high (18%). Some of the measured barriers count from H₂ dissolved in the oxide, which could move that first error by 0.1 eV (6%) either way. Those are all in Si, SiGe, SiC or SiO₂, and no other material's, passivant's or step's energy was checked. r²SCAN's anharmonic X–H stretches were on average 2.6% from 12 measured ones, some of them on free surfaces. That failed our check, as it did no better between like cases than predicting no change. Against 10 measured levels of dangling bonds at Si and SiC under SiO₂, HSE06 was 0.58 eV off on average (28% of the gap). That failed our check, as it did no better between like cases than predicting no change. On Si its +1/0 levels were on average 0.31 eV too low (28%), and its 0/−1 levels 0.13 eV too high (12%). On SiC those of a C adatom over a second-layer C, which may not be the measured centre, were 2.01 eV too high (62%). On the hollow site, which was tried afterwards, its +1/0 level was 0.43 eV too low (13%), and its 0/−1 level 0.92 eV too high (28%). Against 46 measured levels of main-group defects in bulk crystals, placed in the middle of such stacks' channels, HSE06 gave a value for 43, and was 0.13 eV off on average (7% of the gap). That missed our marks, but beat predicting no change between like cases. Against 24 measured levels of transition metals placed likewise, HSE06 was 0.18 eV off on average (13% of the gap). That passed our check. Against 9 measured levels in insulators, which are less surely assigned, HSE06 gave a value for 7, and was 0.54 eV off on average (8% of the insulator's calculated gap), mostly too low. That missed our marks, but beat predicting no change between like cases. Against 36 measured valence offsets at insulators, HSE06 was 0.73 eV off on average (36% of their size), mostly too low. That missed our marks, but beat predicting no change between like cases. HSE06's isotropic hyperfine couplings were a median of 22% from 9 measured ones. That missed our marks, but beat predicting no change between like cases. For SiO₂ on the polar faces of 4H-SiC, the HSE06 barrier for holes from 4H-SiC into amorphous SiO₂, at its (0001) face, is 0.64 eV (23%) under the median of 4 laboratories' measurements, which span 1.1 eV. For SiO₂ on the polar faces of 4H-SiC, the HSE06 barrier for electrons from the valence edge of 4H-SiC into amorphous SiO₂, at its (0001) face, is 0.72 eV (12%) under one laboratory's measurement."], "members": [{"member": "at a depth of 0.5 Å (C162, which was bonded to four Si)", "HSE06": 0.27, "HISS": 0.49, "TASK": -0.24, "r²SCAN": -0.15}, {"member": "at a depth of 4.2 Å (C125, which was bonded to four Si)", "HSE06": 0.16, "HISS": 0.37, "TASK": -0.1, "r²SCAN": -0.19}, {"member": "at a depth of 6.8 Å (C102, which was bonded to four Si)", "note": "In HSE06's charge +3, +1, 0 and −1 the passivant isn't bonded to O283, as it is in the rest. A level between the two sorts moves the passivant, which may have a barrier. With the passivant: In charge +3 the atoms ended in different forms in HSE06 and r²SCAN, so part of their difference is one of structure.", "HSE06": 0.4, "HISS": 0.65, "TASK": 0.06, "r²SCAN": 0.01}], "agreement": {"margin": 0.05, "HISS against HSE06": {"on_each_member's_sign": {"agree": 3, "disagree": 0}, "on_each_pair's_order": {"agree": 3, "disagree": 0}, "mean_difference": 0.227, "mean_absolute_difference_as_percent_of_the_mean_size": 81.9, "mean_absolute_difference_in_changes_between_members_as_percent_of_their_mean_size": 16.7}, "TASK against HSE06": {"on_each_member's_sign": {"agree": 1, "disagree": 2}, "on_each_pair's_order": {"agree": 2, "disagree": 1}, "mean_difference": -0.37, "mean_absolute_difference_as_percent_of_the_mean_size": 133.7, "mean_absolute_difference_in_changes_between_members_as_percent_of_their_mean_size": 104.2}, "r²SCAN against HSE06": {"on_each_member's_sign": {"agree": 0, "disagree": 2, "too_close_to_tell": 1}, "on_each_pair's_order": {"agree": 2, "disagree": 0, "too_close_to_tell": 1}, "mean_difference": -0.387, "mean_absolute_difference_as_percent_of_the_mean_size": 139.8, "mean_absolute_difference_in_changes_between_members_as_percent_of_their_mean_size": 29.2}}}, {"quantity": "the level +2/+1 with the passivant, in eV over the valence edge of 4H-SiC", "methods_and_checks": ["Plane-wave PAW DFT, with waves that fade out about a cutoff of 510 eV and end at 561, the one k-point (¼, ¼, ¼) and 0.01 eV of Gaussian smearing. The meta-GGA r²SCAN and the screened hybrid HSE06 each relaxed all the atoms, at a fixed lattice. The learned potential PET-MAD proposed the forms. Each defect is in its lowest held charge, and a group such as OH is whole unless a note says otherwise. A layer's band edges are calculated apart, in the same functional on a k-mesh, and lined up by the potential at its inner atoms. They are the bulk material's, and lack a thin layer's confinement, though a monolayer's are those of the lone sheet. A crystal's have r²SCAN's shift from spin–orbit coupling, which nothing else has, and a glass's lie in the tails of its bands. Against 10 measured activation energies of H₂'s reaction with dangling bonds and of the H's loss, with zero-point terms, HSE06 was 0.35 eV off on average (16% of their size). That missed our marks, but beat predicting no change between like cases. The others' mean misses were: HISS 0.36 eV (17%), r²SCAN 0.39 eV (18%). At the Si and Ge of a channel, its barriers counted from H₂ in the gas were on average 0.33 eV too low (21%), and its energies to free an H atom 0.48 eV too high (18%). Some of the measured barriers count from H₂ dissolved in the oxide, which could move that first error by 0.1 eV (6%) either way. Those are all in Si, SiGe, SiC or SiO₂, and no other material's, passivant's or step's energy was checked. r²SCAN's anharmonic X–H stretches were on average 2.6% from 12 measured ones, some of them on free surfaces. That failed our check, as it did no better between like cases than predicting no change. Against 10 measured levels of dangling bonds at Si and SiC under SiO₂, HSE06 was 0.58 eV off on average (28% of the gap). That failed our check, as it did no better between like cases than predicting no change. On Si its +1/0 levels were on average 0.31 eV too low (28%), and its 0/−1 levels 0.13 eV too high (12%). On SiC those of a C adatom over a second-layer C, which may not be the measured centre, were 2.01 eV too high (62%). On the hollow site, which was tried afterwards, its +1/0 level was 0.43 eV too low (13%), and its 0/−1 level 0.92 eV too high (28%). Against 46 measured levels of main-group defects in bulk crystals, placed in the middle of such stacks' channels, HSE06 gave a value for 43, and was 0.13 eV off on average (7% of the gap). That missed our marks, but beat predicting no change between like cases. Against 24 measured levels of transition metals placed likewise, HSE06 was 0.18 eV off on average (13% of the gap). That passed our check. Against 9 measured levels in insulators, which are less surely assigned, HSE06 gave a value for 7, and was 0.54 eV off on average (8% of the insulator's calculated gap), mostly too low. That missed our marks, but beat predicting no change between like cases. Against 36 measured valence offsets at insulators, HSE06 was 0.73 eV off on average (36% of their size), mostly too low. That missed our marks, but beat predicting no change between like cases. HSE06's isotropic hyperfine couplings were a median of 22% from 9 measured ones. That missed our marks, but beat predicting no change between like cases. For SiO₂ on the polar faces of 4H-SiC, the HSE06 barrier for holes from 4H-SiC into amorphous SiO₂, at its (0001) face, is 0.64 eV (23%) under the median of 4 laboratories' measurements, which span 1.1 eV. For SiO₂ on the polar faces of 4H-SiC, the HSE06 barrier for electrons from the valence edge of 4H-SiC into amorphous SiO₂, at its (0001) face, is 0.72 eV (12%) under one laboratory's measurement."], "members": [{"member": "at a depth of 0.5 Å (C162, which was bonded to four Si)", "note": "In HSE06 these two charges are never the lowest together. ", "HSE06": -0.61, "HISS": -0.41, "TASK": -1.41, "r²SCAN": -1.04}, {"member": "at a depth of 4.2 Å (C125, which was bonded to four Si)", "note": "In HSE06 these two charges are never the lowest together.", "HSE06": -1.04, "HISS": -0.93, "TASK": -1.35, "r²SCAN": -1.32}, {"member": "at a depth of 6.8 Å (C102, which was bonded to four Si)", "note": "In HSE06 these two charges are never the lowest together. In HSE06's charge +3, +1, 0 and −1 the passivant isn't bonded to O283, as it is in the rest. A level between the two sorts moves the passivant, which may have a barrier. With the passivant: In charge +3 the atoms ended in different forms in HSE06 and r²SCAN, so part of their difference is one of structure.", "HSE06": -0.65, "HISS": -0.5, "TASK": -1.0, "r²SCAN": -0.94}], "agreement": {"margin": 0.05, "HISS against HSE06": {"on_each_member's_sign": {"agree": 3, "disagree": 0}, "on_each_pair's_order": {"agree": 2, "disagree": 0, "too_close_to_tell": 1}, "mean_difference": 0.153, "mean_absolute_difference_as_percent_of_the_mean_size": 20.0, "mean_absolute_difference_in_changes_between_members_as_percent_of_their_mean_size": 20.9}, "TASK against HSE06": {"on_each_member's_sign": {"agree": 3, "disagree": 0}, "on_each_pair's_order": {"agree": 1, "disagree": 1, "too_close_to_tell": 1}, "mean_difference": -0.487, "mean_absolute_difference_as_percent_of_the_mean_size": 63.5, "mean_absolute_difference_in_changes_between_members_as_percent_of_their_mean_size": 114.0}, "r²SCAN against HSE06": {"on_each_member's_sign": {"agree": 3, "disagree": 0}, "on_each_pair's_order": {"agree": 2, "disagree": 0, "too_close_to_tell": 1}, "mean_difference": -0.333, "mean_absolute_difference_as_percent_of_the_mean_size": 43.5, "mean_absolute_difference_in_changes_between_members_as_percent_of_their_mean_size": 34.9}}}, {"quantity": "the level +1/0 with the passivant, in eV over the valence edge of 4H-SiC", "methods_and_checks": ["Plane-wave PAW DFT, with waves that fade out about a cutoff of 510 eV and end at 561, the one k-point (¼, ¼, ¼) and 0.01 eV of Gaussian smearing. The meta-GGA r²SCAN and the screened hybrid HSE06 each relaxed all the atoms, at a fixed lattice. The learned potential PET-MAD proposed the forms. Each defect is in its lowest held charge, and a group such as OH is whole unless a note says otherwise. A layer's band edges are calculated apart, in the same functional on a k-mesh, and lined up by the potential at its inner atoms. They are the bulk material's, and lack a thin layer's confinement, though a monolayer's are those of the lone sheet. A crystal's have r²SCAN's shift from spin–orbit coupling, which nothing else has, and a glass's lie in the tails of its bands. Against 10 measured activation energies of H₂'s reaction with dangling bonds and of the H's loss, with zero-point terms, HSE06 was 0.35 eV off on average (16% of their size). That missed our marks, but beat predicting no change between like cases. The others' mean misses were: HISS 0.36 eV (17%), r²SCAN 0.39 eV (18%). At the Si and Ge of a channel, its barriers counted from H₂ in the gas were on average 0.33 eV too low (21%), and its energies to free an H atom 0.48 eV too high (18%). Some of the measured barriers count from H₂ dissolved in the oxide, which could move that first error by 0.1 eV (6%) either way. Those are all in Si, SiGe, SiC or SiO₂, and no other material's, passivant's or step's energy was checked. r²SCAN's anharmonic X–H stretches were on average 2.6% from 12 measured ones, some of them on free surfaces. That failed our check, as it did no better between like cases than predicting no change. Against 10 measured levels of dangling bonds at Si and SiC under SiO₂, HSE06 was 0.58 eV off on average (28% of the gap). That failed our check, as it did no better between like cases than predicting no change. On Si its +1/0 levels were on average 0.31 eV too low (28%), and its 0/−1 levels 0.13 eV too high (12%). On SiC those of a C adatom over a second-layer C, which may not be the measured centre, were 2.01 eV too high (62%). On the hollow site, which was tried afterwards, its +1/0 level was 0.43 eV too low (13%), and its 0/−1 level 0.92 eV too high (28%). Against 46 measured levels of main-group defects in bulk crystals, placed in the middle of such stacks' channels, HSE06 gave a value for 43, and was 0.13 eV off on average (7% of the gap). That missed our marks, but beat predicting no change between like cases. Against 24 measured levels of transition metals placed likewise, HSE06 was 0.18 eV off on average (13% of the gap). That passed our check. Against 9 measured levels in insulators, which are less surely assigned, HSE06 gave a value for 7, and was 0.54 eV off on average (8% of the insulator's calculated gap), mostly too low. That missed our marks, but beat predicting no change between like cases. Against 36 measured valence offsets at insulators, HSE06 was 0.73 eV off on average (36% of their size), mostly too low. That missed our marks, but beat predicting no change between like cases. HSE06's isotropic hyperfine couplings were a median of 22% from 9 measured ones. That missed our marks, but beat predicting no change between like cases. For SiO₂ on the polar faces of 4H-SiC, the HSE06 barrier for holes from 4H-SiC into amorphous SiO₂, at its (0001) face, is 0.64 eV (23%) under the median of 4 laboratories' measurements, which span 1.1 eV. For SiO₂ on the polar faces of 4H-SiC, the HSE06 barrier for electrons from the valence edge of 4H-SiC into amorphous SiO₂, at its (0001) face, is 0.72 eV (12%) under one laboratory's measurement."], "members": [{"member": "at a depth of 0.5 Å (C162, which was bonded to four Si)", "note": "In HSE06 these two charges are never the lowest together. ", "HSE06": 3.5, "HISS": 3.92, "TASK": 3.45, "r²SCAN": 3.03}, {"member": "at a depth of 4.2 Å (C125, which was bonded to four Si)", "HSE06": 2.81, "HISS": 3.24, "TASK": 2.65, "r²SCAN": 2.33}, {"member": "at a depth of 6.8 Å (C102, which was bonded to four Si)", "note": "In HSE06's charge +3, +1, 0 and −1 the passivant isn't bonded to O283, as it is in the rest. A level between the two sorts moves the passivant, which may have a barrier. With the passivant: In charge +3 the atoms ended in different forms in HSE06 and r²SCAN, so part of their difference is one of structure.", "HSE06": 2.85, "HISS": 3.22, "TASK": 2.73, "r²SCAN": 2.4}], "agreement": {"margin": 0.05, "HISS against HSE06": {"on_each_member's_sign": {"agree": 3, "disagree": 0}, "on_each_pair's_order": {"agree": 2, "disagree": 0, "too_close_to_tell": 1}, "mean_difference": 0.407, "mean_absolute_difference_as_percent_of_the_mean_size": 13.3, "mean_absolute_difference_in_changes_between_members_as_percent_of_their_mean_size": 8.7}, "TASK against HSE06": {"on_each_member's_sign": {"agree": 3, "disagree": 0}, "on_each_pair's_order": {"agree": 2, "disagree": 0, "too_close_to_tell": 1}, "mean_difference": -0.11, "mean_absolute_difference_as_percent_of_the_mean_size": 3.6, "mean_absolute_difference_in_changes_between_members_as_percent_of_their_mean_size": 15.9}, "r²SCAN against HSE06": {"on_each_member's_sign": {"agree": 3, "disagree": 0}, "on_each_pair's_order": {"agree": 2, "disagree": 0, "too_close_to_tell": 1}, "mean_difference": -0.467, "mean_absolute_difference_as_percent_of_the_mean_size": 15.3, "mean_absolute_difference_in_changes_between_members_as_percent_of_their_mean_size": 4.3}}}, {"quantity": "the level 0/−1 with the passivant, in eV over the valence edge of 4H-SiC", "methods_and_checks": ["Plane-wave PAW DFT, with waves that fade out about a cutoff of 510 eV and end at 561, the one k-point (¼, ¼, ¼) and 0.01 eV of Gaussian smearing. The meta-GGA r²SCAN and the screened hybrid HSE06 each relaxed all the atoms, at a fixed lattice. The learned potential PET-MAD proposed the forms. Each defect is in its lowest held charge, and a group such as OH is whole unless a note says otherwise. A layer's band edges are calculated apart, in the same functional on a k-mesh, and lined up by the potential at its inner atoms. They are the bulk material's, and lack a thin layer's confinement, though a monolayer's are those of the lone sheet. A crystal's have r²SCAN's shift from spin–orbit coupling, which nothing else has, and a glass's lie in the tails of its bands. Against 10 measured activation energies of H₂'s reaction with dangling bonds and of the H's loss, with zero-point terms, HSE06 was 0.35 eV off on average (16% of their size). That missed our marks, but beat predicting no change between like cases. The others' mean misses were: HISS 0.36 eV (17%), r²SCAN 0.39 eV (18%). At the Si and Ge of a channel, its barriers counted from H₂ in the gas were on average 0.33 eV too low (21%), and its energies to free an H atom 0.48 eV too high (18%). Some of the measured barriers count from H₂ dissolved in the oxide, which could move that first error by 0.1 eV (6%) either way. Those are all in Si, SiGe, SiC or SiO₂, and no other material's, passivant's or step's energy was checked. r²SCAN's anharmonic X–H stretches were on average 2.6% from 12 measured ones, some of them on free surfaces. That failed our check, as it did no better between like cases than predicting no change. Against 10 measured levels of dangling bonds at Si and SiC under SiO₂, HSE06 was 0.58 eV off on average (28% of the gap). That failed our check, as it did no better between like cases than predicting no change. On Si its +1/0 levels were on average 0.31 eV too low (28%), and its 0/−1 levels 0.13 eV too high (12%). On SiC those of a C adatom over a second-layer C, which may not be the measured centre, were 2.01 eV too high (62%). On the hollow site, which was tried afterwards, its +1/0 level was 0.43 eV too low (13%), and its 0/−1 level 0.92 eV too high (28%). Against 46 measured levels of main-group defects in bulk crystals, placed in the middle of such stacks' channels, HSE06 gave a value for 43, and was 0.13 eV off on average (7% of the gap). That missed our marks, but beat predicting no change between like cases. Against 24 measured levels of transition metals placed likewise, HSE06 was 0.18 eV off on average (13% of the gap). That passed our check. Against 9 measured levels in insulators, which are less surely assigned, HSE06 gave a value for 7, and was 0.54 eV off on average (8% of the insulator's calculated gap), mostly too low. That missed our marks, but beat predicting no change between like cases. Against 36 measured valence offsets at insulators, HSE06 was 0.73 eV off on average (36% of their size), mostly too low. That missed our marks, but beat predicting no change between like cases. HSE06's isotropic hyperfine couplings were a median of 22% from 9 measured ones. That missed our marks, but beat predicting no change between like cases. For SiO₂ on the polar faces of 4H-SiC, the HSE06 barrier for holes from 4H-SiC into amorphous SiO₂, at its (0001) face, is 0.64 eV (23%) under the median of 4 laboratories' measurements, which span 1.1 eV. For SiO₂ on the polar faces of 4H-SiC, the HSE06 barrier for electrons from the valence edge of 4H-SiC into amorphous SiO₂, at its (0001) face, is 0.72 eV (12%) under one laboratory's measurement."], "members": [{"member": "at a depth of 0.5 Å (C162, which was bonded to four Si)", "note": "In HSE06 these two charges are never the lowest together. ", "HSE06": 2.8, "HISS": 3.28, "TASK": 2.63, "r²SCAN": 2.5}, {"member": "at a depth of 4.2 Å (C125, which was bonded to four Si)", "HSE06": 2.93, "HISS": 3.32, "TASK": 2.48, "r²SCAN": 2.51}, {"member": "at a depth of 6.8 Å (C102, which was bonded to four Si)", "note": "In HSE06's charge +3, +1, 0 and −1 the passivant isn't bonded to O283, as it is in the rest. A level between the two sorts moves the passivant, which may have a barrier. With the passivant: In charge +3 the atoms ended in different forms in HSE06 and r²SCAN, so part of their difference is one of structure.", "HSE06": 2.9, "HISS": 3.43, "TASK": 2.63, "r²SCAN": 2.55}], "agreement": {"margin": 0.05, "HISS against HSE06": {"on_each_member's_sign": {"agree": 3, "disagree": 0}, "on_each_pair's_order": {"agree": 1, "disagree": 0, "too_close_to_tell": 2}, "mean_difference": 0.467, "mean_absolute_difference_as_percent_of_the_mean_size": 16.2, "mean_absolute_difference_in_changes_between_members_as_percent_of_their_mean_size": 107.7}, "TASK against HSE06": {"on_each_member's_sign": {"agree": 3, "disagree": 0}, "on_each_pair's_order": {"agree": 0, "disagree": 1, "too_close_to_tell": 2}, "mean_difference": -0.297, "mean_absolute_difference_as_percent_of_the_mean_size": 10.3, "mean_absolute_difference_in_changes_between_members_as_percent_of_their_mean_size": 215.4}, "r²SCAN against HSE06": {"on_each_member's_sign": {"agree": 3, "disagree": 0}, "on_each_pair's_order": {"agree": 0, "disagree": 0, "too_close_to_tell": 3}, "mean_difference": -0.357, "mean_absolute_difference_as_percent_of_the_mean_size": 12.4, "mean_absolute_difference_in_changes_between_members_as_percent_of_their_mean_size": 92.3}}}]}